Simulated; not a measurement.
{"subject": "A step of wet etching: the Si–N bond of Si(NH₂)₃–NHSi(CH₃)₃, attacked in water by water, with 3 further water molecules", "context": "The cluster is a free molecule that stands for one site of SiCN, with no lattice to hold it. The etchant is met in rinses and every aqueous bath. Clusters and etchants are crossed systematically, so this needn't be a workable etch, and one step's rate isn't a film's etch rate.", "cluster_smiles": "C[Si](C)(C)[NH:2][Si:1](N)(N)N", "etchant_smiles": "[OH2:3]", "numbered_atoms": "1 is the centre, 2 leaves it, and 3 or an atom like it attacks. Protons on N, O, S and halogens are free to move, so the names are of the starting forms.", "total_charge": 0, "method": {"search": "A learned potential (OrbMol-v2), with a correction for the solvent that we fitted to DFT, searched at random for the complexes, intermediates and saddles, with protons passing directly or by way of the other molecules. It kept only paths on which the named etchant breaks the named bond, though a water may bind the centre too, and which leave the cluster's other bonds whole. So an attack by another of the molecules, on another bond or on a capping group may be faster. Most of that search ran on a quicker network that we taught to copy the potential, which then refined the lowest. All structures are closed shells, so no path by way of radicals, or of the solid's own electrons and holes, was searched.", "structures_and_vibrations": "B3LYP-D4 in PySCF, in a C-PCM continuum of water with SMD's radii (but at least 2 Å for metals), then converged the lowest candidates, followed each saddle downhill to both its ends by relaxations in short steps, and gave the vibrations, by differences of its forces. Its basis is def2-SVP on H to F, and def2-TZVP on heavier atoms without the main groups' f functions, with diffuse functions on N, chalcogens and halogens. Every structure, vibration and energy here is from DFT or beyond. ", "energies": "Final energies are single points by PySCF, in the def2-TZVPD basis with density fitting, in SMD's continuum of water at 25 °C, with SMD18's radii for Br and I and at least 2 Å for each metal. Elements past Kr have def2's scalar-relativistic core potentials, and there is no other relativity, no spin–orbit coupling and no counterpoise correction. The second continuum is C-PCM, with 1.2 times the van der Waals radii (1.32 Å for H, and at least 2.4 Å for metals) and no surface tensions. The values in a vacuum are on the same structures. There most ions with two or more negative charges don't bind their last electrons, which only the basis holds in. CCSD(T) is a composite estimate of its basis limit in a vacuum, with ωB97M-V's solvation energy added: Hartree–Fock in quadruple zeta, MP2's correlation extrapolated from triple and quadruple zeta (both by PySCF), and Psi4's DLPNO-CCSD(T) less its local MP2 in triple zeta, with its normal cut-offs, but for a tight one on pairs and looser ones on triples. The bases are jun-cc-pV(n+d)Z for H, B to F and Al to Cl, cc-pwCVnZ for the d block, and aug-cc-pwCVnZ less its highest diffuse shell for the heavier p block, with core potentials from Cu on. The d block's outer cores and the heavier p block's d shells are correlated, and other cores are frozen. On 14 small reactions of ours, the local approximation was 0.014 eV (0.6% of their mean size) from canonical CCSD(T) on average, and at most 0.04 eV (3%), and bound every complex a little too weakly.", "charges_and_bond_orders": "Charges, Wiberg's bond orders (both in intrinsic atomic orbitals) and frontier levels are ωB97M-V's in SMD. Atoms are numbered by their lines in that point's own structure, and angles are in degrees.", "free_energies": "A free energy adds to each method's energy the zero-point and thermal terms of a rigid rotor and harmonic oscillator, with Grimme's free-rotor entropy for soft modes, at 1 mol/L. Each state is the lowest arrangement that was found for it, with no symmetry number or entropy of conformers, so values are for one bond. Changes of conformer and of hydrogen bonds, the moves of protons away from an intermediate's centre or within the reactants' and products' complexes, and a metal's uptake of water are all taken to be fast.", "barriers_and_rates": "The barrier is the largest rise in free energy along the path, from the separate reactants, their complex, or any intermediate that is reached before that rise's top. B3LYP-D4, with estimated thermal terms, judges which minima off the path are so reached. But where such a minimum seemed deep enough to raise the barrier, and its way in lay within about 30 kJ/mol of that top, ωB97M-V at 25 °C settles it for all methods. Every method's barrier is along the path that is lowest by ωB97M-V, which needn't be its own lowest. Rates are Eyring's, with no tunnelling or recrossing. The continuum is that of pure water at 25 °C at every temperature, which is a rough stand-in for a hot or concentrated bath, and its own entropy is counted in the energy. Bringing molecules together costs a gas's entropy here, so a barrier from the separate reactants probably grows too fast with temperature, by roughly 15 kJ/mol in 100 K, and these rates give no reliable activation energy."}, "known_errors": "These calculations missed their check against measurements, in every method. On 31 measured rates of molecules in water, ωB97M-V's barriers are 13 kJ/mol (17%) off on average, which is over a hundredfold in rate. It orders 49 of 53 clearly different pairs of molecules' rates rightly, but its differences are about as far off as the measured ones are large. Against 19 etch rates of Si, Ge and their compounds, each taken as one site's barrier, it's 27 kJ/mol (30%) off, and orders only 16 of 21 clear pairs rightly, so it doesn't predict selectivities. Its 22 activation energies are 30 kJ/mol (51%) too low on average. No molecule tested an oxidation, fluoride's attack on Si, or any bond of Si or Ge but Si–O, and nothing tested HfO₂, ZrO₂, a low-k film or any III–V compound but AlN. For Si–N bonds, ωB97M-V's barriers are 38 kJ/mol (40%) too low on average against six etch rates of silicon nitride, and they wrongly make it faster than silica in dilute HF. In our own tests, three new searches in place of the one, with an earlier and less thorough way of following them up, moved 102 barriers by 4 kJ/mol (6%) on average, 13 of them by over 10, and by at most 26. Converging and vibrating the structures again in a triple-zeta basis on every atom moved 21 smaller cases' barriers by 1.2 kJ/mol (1.4%) on average, and by at most 4. The forces leave out the grid's response. Adding it, on a finer grid, moved 34 structures' free energies by 0.3 kJ/mol on average (0.4% of a typical barrier), and by at most 3.", "separate_reactants": {"about": "The zero of every level is the cluster alone at 1 mol/L, and the etchant together with its waters at 13.8 mol/L, which is pure water's 55.3 shared among such clusters, each in the continuum.", "cluster": {"centre": "Si6", "centre's_charge": 1.73, "centre's_neighbours": [{"atoms": "Si6–N5", "group": "NH(Si), which leaves", "length_ang": 1.723, "bond_order": 0.77, "charge": -1.18, "hydrogen_bonds_accepted": 0}, {"atoms": "Si6–N7", "group": "NH₂", "length_ang": 1.727, "bond_order": 0.8, "charge": -1.05, "hydrogen_bonds_accepted": 0, "angle_from_the_leaving_atom": 104}, {"atoms": "Si6–N8", "group": "NH₂", "length_ang": 1.724, "bond_order": 0.79, "charge": -1.05, "hydrogen_bonds_accepted": 0, "angle_from_the_leaving_atom": 105}, {"atoms": "Si6–N9", "group": "NH₂", "length_ang": 1.725, "bond_order": 0.8, "charge": -1.06, "hydrogen_bonds_accepted": 0, "angle_from_the_leaving_atom": 121}], "highest_filled_eV": -9.007, "lowest_empty_eV": 0.826}, "etchant_with_its_waters": {"molecules": "4 H₂O", "highest_filled_eV": -11.552}}, "mechanism": "associative: the centre takes a new group, and the bond breaks afterwards", "lowest_path_found": [{"point": "the reactants' complex", "molecules": "Si₂C₃H₁₆N₄ + 4 H₂O", "free_energy_at_25_C_kJ_per_mol": {"ωB97M-V": 10.1, "PBE0-D3(BJ)": -0.7, "r²SCAN-D4": 2.1, "LC-ωPBE-D3(BJ)": 5.5, "ωB97M-V in C-PCM": 21.6}, "energy_without_thermal_terms_by_ωB97M-V_kJ_per_mol": -42.1, "centre": "Si6", "centre's_charge": 1.75, "centre's_neighbours": [{"atoms": "Si6–N5", "group": "NH(Si), which leaves", "length_ang": 1.715, "bond_order": 0.81, "charge": -1.18, "hydrogen_bonds_accepted": 0}, {"atoms": "Si6–N7", "group": "NH₂", "length_ang": 1.74, "bond_order": 0.75, "charge": -1.01, "hydrogen_bonds_accepted": 1, "angle_from_the_leaving_atom": 118}, {"atoms": "Si6–N8", "group": "NH₂", "length_ang": 1.736, "bond_order": 0.78, "charge": -1.02, "hydrogen_bonds_accepted": 1, "angle_from_the_leaving_atom": 112}, {"atoms": "Si6–N9", "group": "NH₂", "length_ang": 1.734, "bond_order": 0.77, "charge": -1.01, "hydrogen_bonds_accepted": 1, "angle_from_the_leaving_atom": 106}]}, {"point": "saddle 1", "what": "Between the two ends of its descents, Si6–O10 forms.", "unstable_mode_per_cm": "121i", "that_mode_mostly_changes": ["Si6–O10"], "free_energy_at_25_C_kJ_per_mol": {"ωB97M-V": 78.3, "PBE0-D3(BJ)": 72.2, "r²SCAN-D4": 66.3, "LC-ωPBE-D3(BJ)": 75.3, "ωB97M-V in C-PCM": 86.4}, "energy_without_thermal_terms_by_ωB97M-V_kJ_per_mol": 21.3, "centre": "Si6", "centre's_charge": 1.73, "centre's_neighbours": [{"atoms": "Si6–N5", "group": "NH(Si), which leaves", "length_ang": 1.727, "bond_order": 0.79, "charge": -1.18, "hydrogen_bonds_accepted": 0}, {"atoms": "Si6–N7", "group": "NH₂", "length_ang": 1.725, "bond_order": 0.81, "charge": -1.01, "hydrogen_bonds_accepted": 1, "angle_from_the_leaving_atom": 102}, {"atoms": "Si6–N8", "group": "NH₂", "length_ang": 1.7, "bond_order": 0.86, "charge": -1.02, "hydrogen_bonds_accepted": 0, "angle_from_the_leaving_atom": 104}, {"atoms": "Si6–N9", "group": "NH₃", "length_ang": 1.867, "bond_order": 0.52, "charge": -0.77, "hydrogen_bonds_accepted": 0, "angle_from_the_leaving_atom": 102}, {"atoms": "Si6–O10", "group": "OH", "length_ang": 2.521, "bond_order": 0.16, "charge": -0.92, "hydrogen_bonds_accepted": 2, "angle_from_the_leaving_atom": 175}]}, {"point": "intermediate 1", "what": "an adduct", "molecules": "Si₂C₃H₁₈N₄O + 3 H₂O", "free_energy_at_25_C_kJ_per_mol": {"ωB97M-V": -3.8, "PBE0-D3(BJ)": -6.6, "r²SCAN-D4": -11.4, "LC-ωPBE-D3(BJ)": -8.5, "ωB97M-V in C-PCM": 9.2}, "energy_without_thermal_terms_by_ωB97M-V_kJ_per_mol": -67.0, "centre": "Si6", "centre's_charge": 1.71, "centre's_neighbours": [{"atoms": "Si6–N5", "group": "NH(Si), which leaves", "length_ang": 1.741, "bond_order": 0.76, "charge": -1.16, "hydrogen_bonds_accepted": 0}, {"atoms": "Si6–N7", "group": "NH₂", "length_ang": 1.761, "bond_order": 0.74, "charge": -1.0, "hydrogen_bonds_accepted": 1, "angle_from_the_leaving_atom": 117}, {"atoms": "Si6–N8", "group": "NH₂", "length_ang": 1.761, "bond_order": 0.73, "charge": -0.99, "hydrogen_bonds_accepted": 1, "angle_from_the_leaving_atom": 122}, {"atoms": "Si6–N9", "group": "NH₃", "length_ang": 2.109, "bond_order": 0.35, "charge": -0.77, "hydrogen_bonds_accepted": 0, "angle_from_the_leaving_atom": 87}, {"atoms": "Si6–O12", "group": "OH", "length_ang": 1.748, "bond_order": 0.57, "charge": -0.9, "hydrogen_bonds_accepted": 1, "angle_from_the_leaving_atom": 97}]}, {"point": "saddle 2", "what": "Between the two ends of its descents, H33 moves from O10 to N5.", "unstable_mode_per_cm": "789i", "that_mode_mostly_changes": ["O10–H33", "N5–H33"], "free_energy_at_25_C_kJ_per_mol": {"ωB97M-V": 29.4, "PBE0-D3(BJ)": 18.4, "r²SCAN-D4": 10.7, "LC-ωPBE-D3(BJ)": 18.7, "ωB97M-V in C-PCM": 44.8}, "energy_without_thermal_terms_by_ωB97M-V_kJ_per_mol": -27.9, "centre": "Si6", "centre's_charge": 1.73, "centre's_neighbours": [{"atoms": "Si6–N5", "group": "NH₂(Si), which leaves", "length_ang": 1.833, "bond_order": 0.58, "charge": -1.01, "hydrogen_bonds_accepted": 0}, {"atoms": "Si6–N7", "group": "NH₃", "length_ang": 2.126, "bond_order": 0.34, "charge": -0.77, "hydrogen_bonds_accepted": 0, "angle_from_the_leaving_atom": 86}, {"atoms": "Si6–N8", "group": "NH₂", "length_ang": 1.749, "bond_order": 0.76, "charge": -1.01, "hydrogen_bonds_accepted": 1, "angle_from_the_leaving_atom": 110}, {"atoms": "Si6–N9", "group": "NH₂", "length_ang": 1.714, "bond_order": 0.83, "charge": -1.03, "hydrogen_bonds_accepted": 0, "angle_from_the_leaving_atom": 119}, {"atoms": "Si6–O11", "group": "OH", "length_ang": 1.718, "bond_order": 0.63, "charge": -0.97, "hydrogen_bonds_accepted": 0, "angle_from_the_leaving_atom": 94}], "other_changing_bonds": [{"atoms": "N5–H33", "length_ang": 1.216, "bond_order": 0.51}, {"atoms": "O10–H33", "length_ang": 1.317, "bond_order": 0.34}]}, {"point": "intermediate 2", "what": "an adduct", "molecules": "Si₂C₃H₁₉N₄O⁺ + OH⁻ + 2 H₂O", "free_energy_at_25_C_kJ_per_mol": {"ωB97M-V": 22.7, "PBE0-D3(BJ)": 17.2, "r²SCAN-D4": 7.8, "LC-ωPBE-D3(BJ)": 16.2, "ωB97M-V in C-PCM": 41.6}, "energy_without_thermal_terms_by_ωB97M-V_kJ_per_mol": -43.5, "centre": "Si6", "centre's_charge": 1.73, "centre's_neighbours": [{"atoms": "Si6–N5", "group": "NH₂(Si), which leaves", "length_ang": 1.984, "bond_order": 0.44, "charge": -0.92, "hydrogen_bonds_accepted": 0}, {"atoms": "Si6–N7", "group": "NH₂", "length_ang": 1.752, "bond_order": 0.75, "charge": -1.02, "hydrogen_bonds_accepted": 1, "angle_from_the_leaving_atom": 91}, {"atoms": "Si6–N8", "group": "NH₃", "length_ang": 2.015, "bond_order": 0.4, "charge": -0.76, "hydrogen_bonds_accepted": 0, "angle_from_the_leaving_atom": 178}, {"atoms": "Si6–N9", "group": "NH₂", "length_ang": 1.721, "bond_order": 0.82, "charge": -1.03, "hydrogen_bonds_accepted": 0, "angle_from_the_leaving_atom": 91}, {"atoms": "Si6–O11", "group": "OH", "length_ang": 1.648, "bond_order": 0.74, "charge": -0.98, "hydrogen_bonds_accepted": 0, "angle_from_the_leaving_atom": 94}], "imaginary_modes_counted_as_real_per_cm": ["10i"]}, {"point": "saddle 3", "what": "Between the two ends of its descents, H35 moves from O12 to O11.", "unstable_mode_per_cm": "687i", "that_mode_mostly_changes": ["O11–H35", "O12–H35"], "free_energy_at_25_C_kJ_per_mol": {"ωB97M-V": 23.1, "PBE0-D3(BJ)": 14.9, "r²SCAN-D4": 3.9, "LC-ωPBE-D3(BJ)": 15.0, "ωB97M-V in C-PCM": 39.6}, "energy_without_thermal_terms_by_ωB97M-V_kJ_per_mol": -38.2, "centre": "Si6", "centre's_charge": 1.71, "centre's_neighbours": [{"atoms": "Si6–N5", "group": "NH₂(Si), which leaves", "length_ang": 2.01, "bond_order": 0.43, "charge": -0.93, "hydrogen_bonds_accepted": 0}, {"atoms": "Si6–N7", "group": "NH₃", "length_ang": 2.013, "bond_order": 0.41, "charge": -0.76, "hydrogen_bonds_accepted": 0, "angle_from_the_leaving_atom": 178}, {"atoms": "Si6–N8", "group": "NH₂", "length_ang": 1.754, "bond_order": 0.73, "charge": -1.01, "hydrogen_bonds_accepted": 1, "angle_from_the_leaving_atom": 92}, {"atoms": "Si6–N9", "group": "NH₂", "length_ang": 1.723, "bond_order": 0.82, "charge": -1.03, "hydrogen_bonds_accepted": 0, "angle_from_the_leaving_atom": 90}, {"atoms": "Si6–O12", "group": "OH", "length_ang": 1.646, "bond_order": 0.78, "charge": -1.0, "hydrogen_bonds_accepted": 1, "angle_from_the_leaving_atom": 91}], "other_changing_bonds": [{"atoms": "O11–H35", "length_ang": 1.28, "bond_order": 0.38}, {"atoms": "O12–H35", "length_ang": 1.156, "bond_order": 0.48}]}, {"point": "intermediate 3", "what": "an adduct", "molecules": "Si₂C₃H₁₈N₄O + 3 H₂O", "free_energy_at_25_C_kJ_per_mol": {"ωB97M-V": 9.9, "PBE0-D3(BJ)": 4.6, "r²SCAN-D4": -3.4, "LC-ωPBE-D3(BJ)": 3.3, "ωB97M-V in C-PCM": 28.4}, "energy_without_thermal_terms_by_ωB97M-V_kJ_per_mol": -50.9, "centre": "Si6", "centre's_charge": 1.7, "centre's_neighbours": [{"atoms": "Si6–N5", "group": "NH₂(Si), which leaves", "length_ang": 2.033, "bond_order": 0.4, "charge": -0.91, "hydrogen_bonds_accepted": 0}, {"atoms": "Si6–N7", "group": "NH₂", "length_ang": 1.736, "bond_order": 0.79, "charge": -1.05, "hydrogen_bonds_accepted": 0, "angle_from_the_leaving_atom": 89}, {"atoms": "Si6–N8", "group": "NH₃", "length_ang": 2.035, "bond_order": 0.39, "charge": -0.76, "hydrogen_bonds_accepted": 0, "angle_from_the_leaving_atom": 176}, {"atoms": "Si6–N9", "group": "NH₂", "length_ang": 1.763, "bond_order": 0.72, "charge": -1.0, "hydrogen_bonds_accepted": 1, "angle_from_the_leaving_atom": 91}, {"atoms": "Si6–O11", "group": "O", "length_ang": 1.61, "bond_order": 0.88, "charge": -1.08, "hydrogen_bonds_accepted": 2, "angle_from_the_leaving_atom": 93}]}, {"point": "saddle 4", "what": "Between the two ends of its descents, Si6–N5 breaks.", "unstable_mode_per_cm": "88i", "that_mode_mostly_changes": ["N5–Si6"], "free_energy_at_25_C_kJ_per_mol": {"ωB97M-V": 16.2, "PBE0-D3(BJ)": 12.1, "r²SCAN-D4": 4.4, "LC-ωPBE-D3(BJ)": 13.5, "ωB97M-V in C-PCM": 34.8}, "energy_without_thermal_terms_by_ωB97M-V_kJ_per_mol": -35.3, "centre": "Si6", "centre's_charge": 1.74, "centre's_neighbours": [{"atoms": "Si6–N5", "group": "NH₂(Si), which leaves", "length_ang": 2.558, "bond_order": 0.17, "charge": -0.97, "hydrogen_bonds_accepted": 0}, {"atoms": "Si6–N7", "group": "NH₂", "length_ang": 1.721, "bond_order": 0.8, "charge": -1.04, "hydrogen_bonds_accepted": 0, "angle_from_the_leaving_atom": 85}, {"atoms": "Si6–N8", "group": "NH₃", "length_ang": 1.928, "bond_order": 0.47, "charge": -0.77, "hydrogen_bonds_accepted": 0, "angle_from_the_leaving_atom": 177}, {"atoms": "Si6–N9", "group": "NH₂", "length_ang": 1.746, "bond_order": 0.74, "charge": -1.01, "hydrogen_bonds_accepted": 1, "angle_from_the_leaving_atom": 82}, {"atoms": "Si6–O11", "group": "O", "length_ang": 1.588, "bond_order": 0.96, "charge": -1.07, "hydrogen_bonds_accepted": 2, "angle_from_the_leaving_atom": 84}], "other_imaginary_modes_counted_as_real_per_cm": ["23i", "6i"]}, {"point": "the products' complex", "molecules": "SiH₉N₃O₂ + SiC₃H₁₁N + 2 H₂O", "free_energy_at_25_C_kJ_per_mol": {"ωB97M-V": -39.7, "PBE0-D3(BJ)": -41.0, "r²SCAN-D4": -54.2, "LC-ωPBE-D3(BJ)": -42.6, "ωB97M-V in C-PCM": -19.0}, "energy_without_thermal_terms_by_ωB97M-V_kJ_per_mol": -105.0, "centre": "Si6", "centre's_charge": 1.75, "centre's_neighbours": [{"atoms": "Si6–N5", "group": "NH₂(Si), which leaves", "length_ang": 4.046, "bond_order": 0, "charge": -1.0, "hydrogen_bonds_accepted": 1}, {"atoms": "Si6–N7", "group": "NH₂", "length_ang": 1.731, "bond_order": 0.79, "charge": -1.05, "hydrogen_bonds_accepted": 0}, {"atoms": "Si6–N8", "group": "NH₃", "length_ang": 2.026, "bond_order": 0.4, "charge": -0.76, "hydrogen_bonds_accepted": 0}, {"atoms": "Si6–N9", "group": "NH₃", "length_ang": 1.994, "bond_order": 0.41, "charge": -0.76, "hydrogen_bonds_accepted": 0}, {"atoms": "Si6–O11", "group": "OH", "length_ang": 1.694, "bond_order": 0.65, "charge": -0.91, "hydrogen_bonds_accepted": 1}, {"atoms": "Si6–O12", "group": "O", "length_ang": 1.602, "bond_order": 0.92, "charge": -1.1, "hydrogen_bonds_accepted": 2}]}], "barrier": {"at_25_C_kJ_per_mol": {"ωB97M-V": 78.3, "PBE0-D3(BJ)": 72.9, "r²SCAN-D4": 66.3, "LC-ωPBE-D3(BJ)": 75.3, "ωB97M-V in C-PCM": 86.4}, "range_over_the_methods_kJ_per_mol": 20.1, "that_range_as_percent_of_ωB97M-V's_barrier": 26, "by_ωB97M-V_it_runs": "from the separate reactants to saddle 1", "its_parts_by_ωB97M-V_kJ_per_mol": {"energy_in_a_vacuum": 38.7, "the_continuum": -17.3, "zero_point_energy": 10.1, "thermal_enthalpy": -2.6, "minus_T_times_entropy": 49.5}, "the_same_rise_by_the_structures'_B3LYP-D4_kJ_per_mol": 76.3}, "rates": [{"celsius": 25, "barrier_by_ωB97M-V_kJ_per_mol": 78.3, "log10_of_the_rate_per_second_in_pure_water": {"ωB97M-V": -0.9, "PBE0-D3(BJ)": 0.0, "r²SCAN-D4": 1.2, "LC-ωPBE-D3(BJ)": -0.4, "ωB97M-V in C-PCM": -2.3}}, {"celsius": 80, "barrier_by_ωB97M-V_kJ_per_mol": 88.2, "log10_of_the_rate_per_second_in_pure_water": {"ωB97M-V": -0.2, "PBE0-D3(BJ)": 0.7, "r²SCAN-D4": 1.6, "LC-ωPBE-D3(BJ)": 0.3, "ωB97M-V in C-PCM": -1.4}}, {"celsius": 160, "barrier_by_ωB97M-V_kJ_per_mol": 102.7, "log10_of_the_rate_per_second_in_pure_water": {"ωB97M-V": 0.6, "PBE0-D3(BJ)": 1.3, "r²SCAN-D4": 2.0, "LC-ωPBE-D3(BJ)": 0.9, "ωB97M-V in C-PCM": -0.4}}], "net_reaction": {"about": "That bond's reaction with the neutral reagent, between separate molecules in the continuum with no explicit water, each at 1 mol/L but for water, which is pure. Against eight measured equilibria, ωB97M-V's net reactions are 28 kJ/mol (109%) too favourable for the four in which HF replaces a borate's OH, and 6 (47%) off on average for the rest.", "smiles": "C[Si](C)(C)N[Si](N)(N)N + O >> C[Si](C)(C)N + N[Si](N)(N)O", "free_energy_at_25_C_kJ_per_mol": {"ωB97M-V": -42.0, "PBE0-D3(BJ)": -38.6, "r²SCAN-D4": -45.1, "LC-ωPBE-D3(BJ)": -37.1, "CCSD(T)": -41.1, "ωB97M-V in C-PCM": -47.4}, "energy_without_thermal_terms_by_ωB97M-V_kJ_per_mol": -22.6}, "other_saddles_or_held_points": {"about": "These are the structures' own B3LYP-D4 energies, with no thermal terms, above the reactants' complex. None is on the paths above.", "list": [{"between": ["the products' complex", "an adduct"], "is_a_saddle": true, "energy_kJ_per_mol": 15.9, "changing_bonds_ang": ["N–Si 2.44"]}, {"between": ["the reactants' complex", "an adduct"], "is_a_saddle": true, "energy_kJ_per_mol": 83.1, "changing_bonds_ang": ["Si–O 2.16", "O–H 1.09", "O–H 1.84", "O–H 1.38"]}]}, "starts_in_the_search": 8636, "series": ["Si(NH₂)₃ bound to N, in which what changes is the group that leaves", "Si(NH₂)₃–NHSi(CH₃)₃ with each etchant"], "structures_ang": {"the separate cluster": ["C 1.235 0.379 2.155", "Si -0.045 -0.573 1.170", "C -0.104 -2.341 1.786", "C -1.716 0.245 1.397", "N 0.370 -0.636 -0.523", "Si 0.193 0.530 -1.779", "N 1.139 -0.093 -3.084", "N 0.550 2.041 -1.030", "N -1.343 0.819 -2.511", "H 0.979 0.383 3.228", "H 2.234 -0.076 2.045", "H 1.301 1.427 1.822", "H -0.340 -2.372 2.862", "H -0.872 -2.925 1.252", "H 0.867 -2.844 1.640", "H -1.987 0.292 2.465", "H -1.710 1.275 1.005", "H -2.504 -0.315 0.868", "H 0.616 -1.569 -0.855", "H 1.123 0.389 -3.980", "H 2.072 -0.453 -2.896", "H 0.415 2.905 -1.552", "H 1.350 2.121 -0.409", "H -2.069 1.285 -1.971", "H -1.752 0.103 -3.107"], "the reactants' complex": ["C 1.667 1.404 2.293", "Si 0.014 0.553 2.518", "C -0.231 0.086 4.312", "C -1.344 1.711 1.950", "N -0.047 -0.935 1.595", "Si -0.109 -1.234 -0.092", "N -1.534 -0.738 -0.958", "N 0.011 -2.928 -0.448", "N 1.167 -0.289 -0.791", "O 0.593 2.365 -1.446", "O 0.683 -2.985 -3.262", "O 0.179 1.744 -4.089", "O -0.998 -0.780 -3.743", "H 2.498 0.735 2.570", "H 1.725 2.303 2.929", "H 1.816 1.722 1.250", "H -1.200 -0.417 4.463", "H 0.565 -0.594 4.657", "H -0.211 0.983 4.952", "H -2.338 1.265 2.120", "H -1.254 1.928 0.873", "H -1.301 2.671 2.491", "H -0.265 -1.756 2.162", "H -1.806 0.236 -0.819", "H -2.366 -1.315 -0.817", "H 0.717 -3.456 0.067", "H -0.859 -3.464 -0.438", "H 1.380 -0.488 -1.769", "H 2.041 -0.263 -0.266", "H 0.752 1.441 -1.103", "H -0.212 2.665 -0.999", "H 0.498 -3.033 -2.292", "H 0.153 -2.207 -3.548", "H 0.334 2.019 -3.150", "H 1.061 1.725 -4.491", "H -0.557 0.084 -3.911", "H -1.221 -0.757 -2.774"], "saddle 1": ["C 2.658 -1.483 -2.441", "Si 1.078 -0.474 -2.440", "C 0.161 -0.774 -4.043", "C 1.516 1.339 -2.263", "N 0.011 -0.952 -1.143", "Si -0.058 -0.550 0.536", "N -1.280 -1.623 1.114", "N 1.570 -0.419 1.004", "N -0.792 1.166 0.489", "O -0.318 0.200 2.929", "O -2.686 0.846 3.697", "O -3.584 0.121 1.190", "O 0.659 2.547 2.695", "H 3.301 -1.200 -3.292", "H 2.436 -2.560 -2.526", "H 3.243 -1.331 -1.518", "H -0.757 -0.166 -4.097", "H 0.793 -0.516 -4.909", "H -0.127 -1.834 -4.142", "H 2.209 1.647 -3.063", "H 2.006 1.541 -1.297", "H 0.618 1.976 -2.330", "H -0.751 -1.553 -1.457", "H -1.370 -2.510 0.620", "H -1.340 -1.763 2.119", "H 1.844 -0.186 1.952", "H 2.285 -0.937 0.501", "H -0.340 1.821 1.150", "H -0.720 1.571 -0.450", "H 0.135 -0.428 3.508", "H -2.933 -0.608 1.059", "H -1.732 0.548 3.448", "H -3.406 0.398 2.122", "H -1.797 1.133 0.721", "H -2.962 0.261 4.418", "H 0.319 1.605 2.918", "H 0.113 3.149 3.221"], "intermediate 1": ["C -0.187 2.959 0.317", "Si -1.324 1.750 -0.556", "C -1.037 1.855 -2.407", "C -3.107 2.214 -0.206", "N -1.130 0.123 0.048", "Si 0.320 -0.781 0.381", "N 0.492 -2.339 -0.422", "N 1.386 -0.360 1.718", "N -0.792 -1.849 1.818", "O 3.949 -0.910 -0.717", "O -1.660 -1.993 -2.222", "O 1.350 0.062 -0.754", "O 3.427 -2.245 1.756", "H -0.363 3.987 -0.042", "H 0.872 2.715 0.140", "H -0.363 2.944 1.405", "H -1.699 1.155 -2.944", "H 0.002 1.622 -2.687", "H -1.259 2.874 -2.768", "H -3.322 2.186 0.876", "H -3.325 3.232 -0.568", "H -3.803 1.521 -0.708", "H 0.988 -0.301 2.653", "H -1.977 -0.202 0.510", "H 1.328 -2.443 -0.995", "H 3.039 -0.530 -0.772", "H 1.944 0.478 1.557", "H -0.222 -2.540 2.315", "H -1.195 -1.236 2.533", "H -1.574 -2.362 1.402", "H 3.923 -1.427 0.115", "H 0.340 -3.204 0.092", "H 4.032 -2.004 2.474", "H -0.885 -2.242 -1.649", "H -1.899 -1.131 -1.839", "H 1.057 0.002 -1.673", "H 2.674 -1.583 1.817"], "saddle 2": ["C 0.745 -1.740 -2.232", "Si 1.391 -0.772 -0.776", "C 2.129 -1.880 0.524", "C 2.610 0.519 -1.348", "N 0.055 0.159 -0.001", "Si -1.379 -0.644 0.809", "N -2.314 -0.556 -1.098", "N -2.575 0.552 1.255", "N -1.588 -2.339 0.664", "O 1.053 1.458 1.926", "O -0.611 -0.747 2.342", "O -1.925 3.089 0.062", "O 0.723 3.761 0.733", "H 1.585 -2.233 -2.749", "H 0.034 -2.521 -1.922", "H 0.245 -1.080 -2.961", "H 1.403 -2.628 0.874", "H 2.472 -1.297 1.393", "H 2.999 -2.413 0.106", "H 3.470 0.045 -1.848", "H 2.141 1.213 -2.065", "H 2.991 1.110 -0.499", "H -3.489 0.558 0.806", "H -2.372 0.397 -1.468", "H -3.275 -0.908 -1.059", "H -2.697 0.688 2.258", "H -2.085 2.228 0.523", "H -1.301 -2.956 1.417", "H -2.120 -2.820 -0.052", "H 1.985 1.223 2.037", "H -0.996 3.328 0.279", "H -1.833 -1.114 -1.808", "H 0.586 0.796 0.888", "H -0.008 0.009 2.503", "H -0.258 0.876 -0.665", "H 1.284 3.748 -0.056", "H 0.922 2.889 1.210"], "intermediate 2": ["C 1.827 -0.572 2.650", "Si 0.621 -1.321 1.442", "C -0.582 -2.426 2.341", "C 1.521 -2.227 0.094", "N -0.357 0.071 0.765", "Si -1.181 0.100 -1.040", "N -1.794 1.716 -0.753", "N -2.069 0.148 -2.848", "N -2.044 -1.351 -0.708", "O 1.330 2.538 1.126", "O 0.268 0.011 -1.821", "O 2.083 1.706 -1.182", "O 0.191 3.405 -2.045", "H 2.574 0.054 2.137", "H 1.313 0.047 3.403", "H 2.365 -1.376 3.179", "H -0.013 -3.170 2.924", "H -1.248 -2.980 1.662", "H -1.203 -1.850 3.046", "H 0.830 -2.655 -0.646", "H 2.233 -1.571 -0.429", "H 2.090 -3.052 0.555", "H -3.093 0.193 -2.829", "H -1.832 2.067 0.201", "H -0.540 2.897 -1.620", "H -1.744 0.957 -3.385", "H -1.819 -0.678 -3.399", "H -2.776 -1.706 -1.316", "H 0.226 0.926 0.837", "H -2.139 -1.734 0.226", "H 1.746 2.230 0.245", "H -2.647 2.000 -1.233", "H 1.035 0.633 -1.548", "H 1.952 2.264 1.814", "H -1.112 0.248 1.440", "H 0.989 2.854 -1.810", "H 2.998 1.604 -1.478"], "saddle 3": ["C 2.564 0.723 -1.613", "Si 1.549 -0.820 -1.391", "C 2.631 -2.335 -1.328", "C 0.223 -1.005 -2.686", "N 0.709 -0.739 0.220", "Si -0.108 0.838 1.161", "N -0.883 2.413 2.147", "N -0.862 1.412 -0.315", "N 1.452 1.320 1.711", "O -3.672 0.632 2.039", "O -1.729 -2.139 0.837", "O -1.054 -0.157 2.070", "O -3.109 -0.361 -0.673", "H 3.095 0.672 -2.578", "H 1.945 1.633 -1.612", "H 3.319 0.818 -0.816", "H 3.176 -2.458 -2.279", "H 2.031 -3.244 -1.160", "H 3.373 -2.257 -0.517", "H 0.696 -1.215 -3.659", "H -0.442 -1.850 -2.442", "H -0.399 -0.105 -2.804", "H -1.239 2.358 -0.316", "H -0.705 2.334 3.153", "H -0.519 3.324 1.850", "H -2.731 0.358 2.187", "H -0.372 1.282 -1.196", "H 2.316 0.913 1.369", "H 1.626 2.203 2.181", "H -3.794 0.394 1.100", "H -2.730 -1.127 -0.166", "H -1.902 2.447 2.042", "H -1.997 -2.872 1.407", "H -2.375 0.302 -0.620", "H -1.384 -1.137 1.556", "H 1.355 -1.112 0.925", "H -0.054 -1.442 0.218"], "intermediate 3": ["C 1.667 -0.286 3.246", "Si 0.810 -0.861 1.692", "C -0.196 -2.394 2.031", "C 2.026 -1.124 0.314", "N -0.365 0.467 1.269", "Si -1.150 0.845 -0.568", "N -2.165 2.057 0.148", "N -2.052 1.213 -2.354", "N -1.712 -0.819 -0.713", "O 1.875 2.554 0.388", "O 0.284 1.252 -1.177", "O 1.300 0.222 -3.290", "O -0.161 -2.101 -2.719", "H 2.211 0.657 3.072", "H 0.943 -0.120 4.061", "H 2.394 -1.042 3.584", "H 0.447 -3.140 2.527", "H -0.588 -2.857 1.112", "H -1.042 -2.180 2.704", "H 1.528 -1.453 -0.608", "H 2.597 -0.209 0.097", "H 2.738 -1.908 0.622", "H -3.068 1.080 -2.384", "H -2.273 2.174 1.150", "H -0.682 -1.705 -1.972", "H -1.868 2.176 -2.647", "H -1.653 0.613 -3.081", "H -2.598 -0.949 -1.200", "H 0.109 1.354 1.476", "H -1.756 -1.374 0.138", "H 1.647 3.489 0.289", "H -2.938 2.487 -0.352", "H 0.906 0.647 -2.441", "H 1.256 2.061 -0.255", "H -1.133 0.418 1.950", "H 0.417 -1.357 -3.002", "H 2.245 0.115 -3.106"], "saddle 4": ["C 1.423 -2.651 -0.659", "Si 1.526 -1.004 -1.536", "C 3.317 -0.586 -1.882", "C 0.554 -1.020 -3.131", "N 0.795 0.214 -0.483", "Si -1.478 0.341 0.683", "N -2.137 0.125 -0.893", "N -3.195 0.329 1.561", "N -0.836 -1.022 1.568", "O 1.317 -0.145 3.210", "O -0.989 1.789 1.114", "O 1.302 2.443 2.114", "O -2.669 3.801 1.070", "H 1.878 -2.600 0.343", "H 1.965 -3.420 -1.234", "H 0.380 -2.991 -0.550", "H 3.899 -0.539 -0.946", "H 3.781 -1.346 -2.533", "H 3.405 0.392 -2.385", "H -0.465 -1.416 -2.990", "H 0.474 -0.007 -3.559", "H 1.059 -1.659 -3.875", "H -3.094 0.407 2.579", "H -2.989 -0.421 -1.004", "H -1.516 -0.035 -1.679", "H -3.752 1.139 1.267", "H -3.765 -0.506 1.384", "H -0.295 -1.688 1.021", "H -1.500 -1.548 2.137", "H 0.546 -0.474 2.679", "H 1.925 2.530 1.378", "H 1.324 0.361 0.380", "H -2.743 4.075 0.145", "H 0.414 2.192 1.684", "H 0.731 1.133 -0.926", "H 1.428 0.777 2.888", "H -2.021 3.028 1.061"], "the products' complex": ["C -1.635 -0.037 1.387", "Si -0.180 0.037 2.558", "C -0.396 1.385 3.836", "C 0.010 -1.621 3.414", "N 1.228 0.459 1.603", "Si 0.588 -0.397 -2.299", "N 1.079 -1.032 -3.833", "N -1.124 -1.464 -2.472", "N 2.385 0.443 -2.099", "O -2.750 1.377 -1.951", "O 1.016 -1.308 -0.937", "O -0.195 0.985 -2.087", "O 0.626 2.616 -0.151", "H -1.474 -0.797 0.606", "H -1.796 0.933 0.890", "H -2.557 -0.302 1.931", "H 0.496 1.463 4.480", "H -1.263 1.177 4.485", "H -0.555 2.365 3.356", "H 0.166 -2.427 2.678", "H 0.875 -1.617 4.099", "H -0.888 -1.869 4.004", "H -1.682 -1.130 -3.263", "H 0.421 -1.455 -4.481", "H 1.886 -0.669 -4.332", "H -1.716 -1.349 -1.644", "H -0.991 -2.472 -2.607", "H 2.444 0.930 -1.201", "H 2.558 1.148 -2.821", "H -3.004 1.113 -1.055", "H -1.749 1.194 -1.997", "H 2.098 0.587 2.122", "H 0.333 -1.867 -0.544", "H 3.165 -0.221 -2.131", "H 1.408 -0.164 0.810", "H 0.312 2.033 -0.905", "H 0.860 1.952 0.547"]}, "run_times": ["search by a learned potential (OrbMol-v2) plus a model of solvation (37 atoms): 844 s on 32 vCPUs (AMD EPYC).", "convergence of saddles, with the descents to their ends, by B3LYP-D4 in C-PCM water, in PySCF, 6 runs (37 atoms): 676 to 1,462 s each on 16 vCPUs (AMD EPYC).", "relaxation of the lowest candidates by B3LYP-D4 in C-PCM water, in PySCF, 5 runs (37 atoms): 532 to 991 s each on 16 vCPUs (AMD EPYC).", "vibrations by B3LYP-D4 in C-PCM water, in PySCF, 9 runs (37 atoms): 985 to 1,502 s each on 32 vCPUs (AMD EPYC, Intel Xeon).", "def2-TZVPD single points in PySCF, in four functionals in SMD water, and in ωB97M-V also in C-PCM and a vacuum, 10 runs (37 atoms): 761 to 1,321 s each on 8 vCPUs (AMD EPYC, Intel Xeon).", "search by a learned potential (OrbMol-v2) plus a model of solvation, 4 runs (12 to 25 atoms): 29 to 501 s each on 16 vCPUs (AMD EPYC).", "relaxation of the lowest candidates by B3LYP-D4 in C-PCM water, in PySCF (25 atoms): 354 s on 8 vCPUs (AMD EPYC).", "vibrations by B3LYP-D4 in C-PCM water, in PySCF (25 atoms): 541 s on 16 vCPUs (Intel Xeon).", "relaxation of the lowest candidates by B3LYP-D4 in C-PCM water, in PySCF, 4 runs (3 to 16 atoms): 17 to 146 s each on 4 vCPUs (AMD EPYC).", "vibrations by B3LYP-D4 in C-PCM water, in PySCF, 4 runs (3 to 16 atoms): 7 to 258 s each on 4 vCPUs (AMD EPYC, Intel Xeon).", "search by a learned potential (OrbMol-v2) plus a model of solvation (3 atoms): 10 s on 4 vCPUs (AMD EPYC).", "def2-TZVPD single points in PySCF, in four functionals in SMD water, and in ωB97M-V also in C-PCM and a vacuum, 5 runs (3 to 25 atoms): 18 to 712 s each on 4 vCPUs (AMD EPYC)."]}